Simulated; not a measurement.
{"formula": "MgPd9In2", "space_group": "P4/mmm", "property": "plasma frequency and Fermi velocity", "method": {"name": "r²SCAN", "program": "The DFT code and BoltzTraP2 26.3.1", "known_error": "In our tests on 28 metals, its plasma frequencies missed the measured ones by 13% in the median and were mostly too high, most of all in the magnets Fe and FeSn, at 1.7 and 2.6 times the measured."}, "notes": ["BoltzTraP2 interpolated the bands from 4608 irreducible k-points. The sums over the Fermi surface are at 300 K, without spin–orbit coupling. The plasma frequency is Drude's, unscreened. All electrons are taken to have one mean free path λ, which isn't calculated. Correlations that make electrons heavier are left out."], "structure": {"cell": {"a": 3.977, "c": 11.929}, "sites": [["Mg", "1a", 0, 0, 0], ["Pd", "1c", 0.5, 0.5, 0], ["Pd", "2e", 0, 0.5, 0.5], ["Pd", "2h", 0.5, 0.5, 0.331], ["Pd", "4i", 0, 0.5, 0.1629], ["In", "2g", 0, 0, 0.331]], "relaxed_in": "r²SCAN", "starting_structure": "a calculated one from the Alexandria database"}, "values": {"plasma_frequency_eV": 4.75, "rms_fermi_velocity_1e5_m_per_s": 3.99, "resistivity_times_mean_free_path_1e-16_ohm_m2": 10.5, "lowest_plasma_frequency_eV": 4.46, "highest_plasma_frequency_eV": 4.88, "resistivity_times_mean_free_path_along_best_axis_1e-16_ohm_m2": 10.0, "resistivity_times_mean_free_path_along_worst_axis_1e-16_ohm_m2": 11.5}, "ground_state": {"method": "r²SCAN", "program": "dft", "energy_above_hull_meV_per_atom": 27, "magnetic_order": "none"}, "notes_on_the_results": {"notes": ["The plasma frequency is 4.88 eV in the ab plane and 4.46 along c, with a root mean square of 4.75. On their own k-mesh, these sums have 0.85 states per eV and atom at the Fermi level.", "The resistivity times λ is 10.0 × 10⁻¹⁶ Ω m² in the ab plane and 11.5 along c, with a harmonic mean of 10.5."]}, "run_times": {"this_property": ["r²SCAN single point with band energies (12 atoms, 256 k-points, bands at 56 k-points): 30 s on 4 vCPUs (Intel Xeon).", "r²SCAN single point with band energies, 17 runs (12 atoms, 256 k-points): from 8 s (bands at 270 k-points) to 52 s (bands at 768 k-points) on 16 vCPUs, summing to 6.9 min.", "BoltzTraP2, band interpolation and Boltzmann transport, 5 runs (12 atoms, 10 bands): from 8 s (56 irreducible k-points) to 36 s (1,791 irreducible k-points) on 4 vCPUs (AMD EPYC), summing to 78 s.", "BoltzTraP2, band interpolation and Boltzmann transport (12 atoms, 10 bands, 4,608 irreducible k-points): 1.7 min on 32 vCPUs (Intel Xeon).", "Together these used 2.9 vCPU-hours."]}}